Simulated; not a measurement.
{"formula": "Ba3SrCa2Te6", "space_group": "C2/m", "property": "lattice thermal conductivity", "of": {"temperature_K": 600}, "method": {"name": "the phonons' Boltzmann equation with three-phonon, four-phonon and isotope scattering, and wave-like tunnelling between branches, on forces from r²SCAN+rVV10", "program": "The DFT code, phono3py 4.13 and FourPhonon 1.3, with our own scripts for the force constants", "known_error": "In our test of r²SCAN near 300 K on 44 crystals that are bonded in three dimensions, it lay typically 13% above single crystals' measured values and 50% above polycrystals', and one in ten was off by a factor of 2."}, "notes": ["Ba and Sr are ordered here on sites with like surroundings, over which a real sample may mix them at random. The conductivity is the ordered model's. Scattering by disorder is left out, so the disordered alloy's may be several times lower, above all where it mixes unlike masses.", "The conductivity is a mean over directions, for the perfect lattice as it is at 0 K, whether or not that survives to this temperature.", "The force constants were fitted to the forces in 118 randomly displaced supercells, with Born charges found by perturbation theory with r²SCAN.", "The strongest bonds set the cubic forces' share, which says little of a loosely held atom.", "The carriers' medians are weighted by the heat that each mode carries, and that of the free path needn't be the product of the other two. These medians follow whichever modes still carry the heat, so more scattering can raise them.", "Branches are counted from the lowest at each wavevector.", "The phonons' mesh has 630 wavevectors, and a listed mode's share of the heat is that of all its equivalent wavevectors together. The modes nearest Γ also stand for the longer waves that the mesh misses, so their shares, and those of the lowest frequencies, depend on the mesh. The four-phonon rates are sampled at random, so the lifetime and share of a mode that is scattered mostly that way can be far off.", "Tunnelling between branches is in the conductivity, and is left out of the shares of the heat and of the medians.", "An element's sites are numbered in the order in which the structure lists them.", "Wavevectors q are in the reciprocal axes of the conventional cell.", "The values leave out spin–orbit coupling.", "The remaining notes are on the crystal's structure and ground state.", "The gap in r²SCAN+rVV10 is typically 20 to 30% too narrow, by our tests.", "With spin–orbit coupling a gap in r²SCAN+rVV10 is usually too narrow, so it needn't be nearer the real one than the gap without."], "values": {"conductivity_W_per_m_K": 2.1, "conductivity_by_axis_W_per_m_K": {"a": 2.2, "b": 2.1, "c": 2.0}, "isotopically_pure_conductivity_W_per_m_K": 2.1, "conductivity_in_100_nm_grains_W_per_m_K": 1.6, "conductivity_by_axis_within_one_100_nm_grain_W_per_m_K": {"a": 1.6, "b": 1.6, "c": 1.6}, "frequency_below_which_heat_is_carried_in_100_nm_grains_cm-1": {"50%": 48, "90%": 87}, "percent_of_heat_by_the_lowest_three_branches_in_100_nm_grains": 47, "lattice_thermal_diffusivity_mm2_per_s": 1.9, "isochoric_heat_capacity_MJ_per_m3_K": 1.08, "heat_carriers": {"median_free_path_nm": 15, "median_speed_km_per_s": 1.7, "median_lifetime_ps": 8.2, "percent_of_heat_capacity_that_carries_half_the_heat": 3.0}, "frequency_below_which_heat_is_carried_cm-1": {"50%": 41, "90%": 82}, "percent_of_heat_by_frequency_cm-1": {"0 to 10": 10, "10 to 20": 12, "20 to 30": 13, "30 to 40": 14, "40 to 50": 16, "50 to 60": 10, "60 to 70": 6, "70 to 80": 7, "80 to 90": 6, "90 to 100": 2, "over 100": 3}, "percent_of_heat_by_branch": {"1": 31, "2": 16, "3": 12, "4": 7, "5": 4, "6": 3, "7 to 36": 27}, "modes_that_carry_the_most_heat": [{"branch": 2, "at": "q = (1/3, 0, 0)", "equivalent_wavevectors": 2, "frequency_cm-1": 10, "speed_km_per_s": 1.7, "lifetime_ps": 360, "percent_of_heat": 3.1}, {"branch": 1, "at": "q = (0, 1/15, 0)", "equivalent_wavevectors": 2, "frequency_cm-1": 8, "speed_km_per_s": 1.7, "lifetime_ps": 420, "percent_of_heat": 3.0}, {"branch": 1, "at": "q = (1/3, 0, 0)", "equivalent_wavevectors": 2, "frequency_cm-1": 9, "speed_km_per_s": 1.6, "lifetime_ps": 340, "percent_of_heat": 2.9}, {"branch": 1, "at": "q = (0, 1/15, 1/7)", "equivalent_wavevectors": 4, "frequency_cm-1": 12, "speed_km_per_s": 1.6, "lifetime_ps": 200, "percent_of_heat": 2.5}, {"branch": 1, "at": "q = (1/3, 1/15, −1/7)", "equivalent_wavevectors": 4, "frequency_cm-1": 14, "speed_km_per_s": 1.7, "lifetime_ps": 170, "percent_of_heat": 2.3}, {"branch": 1, "at": "q = (1/3, 1/15, 1/7)", "equivalent_wavevectors": 4, "frequency_cm-1": 16, "speed_km_per_s": 1.6, "lifetime_ps": 100, "percent_of_heat": 1.1}, {"branch": 2, "at": "q = (0, 1/15, 1/7)", "equivalent_wavevectors": 4, "frequency_cm-1": 12, "speed_km_per_s": 2.1, "lifetime_ps": 55, "percent_of_heat": 1.1}, {"branch": 3, "at": "q = (1/3, 0, −1/7)", "equivalent_wavevectors": 2, "frequency_cm-1": 23, "speed_km_per_s": 3.4, "lifetime_ps": 29, "percent_of_heat": 1.0}], "heat_capacity_weighted_anharmonic_linewidth_percent_of_frequency": 3.6, "that_linewidth_without_four_phonon_scattering_percent": 2.0, "cubic_forces_at_classical_thermal_displacements_percent_of_harmonic": 28, "four_phonon_percent_of_heat_carrying_phonons_scattering": 17, "tunnelling_percent_of_conductivity": 11}, "structure": {"cell": {"a": 20.774, "b": 4.76, "c": 9.539, "beta": 103.43}, "sites": [["Ba", "2a", 0, 0, 0], ["Ba", "4i", 0.3341, 0, 0.6678], ["Sr", "2c", 0, 0, 0.5], ["Ca", "4i", 0.3321, 0, 0.165], ["Te", "4i", 0.1645, 0, 0.5994], ["Te", "4i", 0.1722, 0, 0.0693], ["Te", "4i", 0.4934, 0, 0.2552]], "relaxed_in": "r²SCAN+rVV10", "starting_structure": "a calculated one from the Alexandria database"}, "ground_state": {"method": "r²SCAN+rVV10", "program": "dft", "energy_above_hull_meV_per_atom": 23, "magnetic_order": "none"}, "notes_on_the_results": {"notes": ["The conductivity would be 22% higher without four-phonon scattering, and 1% lower in the relaxation-time approximation.", "Our own correction for the longest sound waves, which phono3py's mesh samples poorly, gives 8% of the conductivity.", "The grains' walls are taken to scatter every phonon. The conductivity in grains includes 0.23 W/(m K) of tunnelling, which was calculated again with the walls' scattering added to the modes' widths. The values by axis within one grain include tunnelling.", "Tunnelling isn't calculated again for the mean values without four-phonon scattering and with one isotope of each element, but is held at 0.23 W/(m K).", "By the fitted force constants, the lowest optical mode at Γ is 41 cm⁻¹, moving the atoms mostly along c, with 53% of its kinetic energy on Te (33% on Te3 and 10% on Te2), 34% on Ba (21% on Ba1 and 13% on Ba2) and 10% on Sr; and the lowest mode of the waves that double the cell, at the zone-boundary point q = (1, 0, 0), is 26 cm⁻¹, moving the atoms mostly along b, with 54% of its kinetic energy on Te (37% on Te3 and 10% on Te1), 31% on Ba (21% on Ba1 and 10% on Ba2) and 13% on Sr. Under 40 cm⁻¹ the fit can be off by tens of cm⁻¹, and can hide a weak instability. A mode can be low because its atoms are heavy, so these shares needn't show which atom is held most loosely.", "A separate calculation of its harmonic spectrum, by frozen waves, found no imaginary mode at its own wavevectors."]}, "run_times": {"this_property": ["Drawing of randomly displaced supercells: 1 s on 4 vCPUs (AMD EPYC).", "r²SCAN+rVV10 single point, 122 runs: from 9 s (36 atoms, 4 k-points) to 41 s (60 atoms, 8 k-points) on 16 vCPUs (AMD EPYC), summing to 36 min.", "r²SCAN DFPT permittivity and Born charges with their ground state (12 atoms, 36 k-points, further k-points of its own for the field's response): 88 s on 16 vCPUs (AMD EPYC).", "phono3py and FourPhonon, phonon Boltzmann transport with three-phonon scattering and randomly sampled four-phonon processes, after a fit of force constants to given forces (12 atoms, 630 three-phonon q-points): 4.6 min on 16 vCPUs (AMD EPYC).", "Together these used 11 vCPU-hours."]}}